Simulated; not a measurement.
{"formula": "Rb3Tm2Cu4Br13", "space_group": "Pn-3", "property": "surface energy and band edges", "of": {"face": "(1 0 0)", "terminations": ["Rb3Br4 (out of Rb3Br5), with 2 Cu at 1.40 Å beneath it as cut", "Br (out of Rb3Br5), with 2 Cu at 1.40 Å beneath it as cut"]}, "method": {"name": "r²SCAN+rVV10 on a slab, with HSE06 for the band edges that are marked so", "program": "our DFT code", "known_error": "In our tests on ten faces, ionisation energies were on average 0.4 eV off in HSE06 and 0.8 in r²SCAN, and up to 1.1 and 1.7 too low (MgO), and seven faces' affinities 0.3 and 0.4 eV off on average, and up to 0.9 and 1.2; the surface energy is untested."}, "notes": ["The band edges are the crystal's own, and leave out the face's states in the gap, which either side may hold.", "The cut shares one plane's atoms unevenly between the two sides, and a face that ends in a whole plane can have very different values.", "The cut breaks 12.7 Rb–Br (3.53 to 4.17 Å), 4.2 Cu–Br (2.42 to 2.43 Å) and 0.8 Tm–Br (2.75 Å) bonds per nm², for the two new faces together.", "The slab's two sides differ, so its energy and stress are their means, and any pair of numbers is in the order of the terminations.", "The band edges leave out the 4f levels of Tm, which may really lie in the gap and set the ionisation energy or the affinity.", "The slab is bare and stoichiometric. A learned potential (PET-OMat) chose its cut and starting positions, from which r²SCAN+rVV10 relaxed it, with its middle held. A reconstruction may have been missed.", "The remaining notes are on the crystal's structure and ground state.", "Tm is calculated as trivalent, with its 4f electrons held in the core, so their moment and levels are left out. Its PAW file is pslibrary's, regenerated with an added f projector that was set by agreement with VASP.", "r²SCAN+rVV10 puts Cu's and Ag's filled d levels too high, so such a compound's gap is typically 1 to 2 eV too narrow, and can close."], "caution": "Some of these results are doubtful; see the notes after them.", "structure": {"origin_choice": 2, "cell": {"a": 10.889}, "sites": [["Rb", "6d", 0.25, 0.75, 0.75], ["Tm", "4b", 0, 0, 0], ["Cu", "8e", 0.3781, 0.3781, 0.3781], ["Br", "2a", 0.25, 0.25, 0.25], ["Br", "24h", 0.0146, 0.2503, 0.9733]], "relaxed_in": "r²SCAN+rVV10", "starting_structure": "a measured one from the Crystallography Open Database", "slab": {"atoms": 88, "thickness_A": 21.8, "surface_cell": {"a": 10.89, "b": 10.89, "gamma": 90.0}}}, "values": {"mean_surface_energy_J_per_m2": 0.33, "ionisation_energy_eV": [4.63, 5.68], "electron_affinity_eV": [2.18, 3.23], "ionisation_energy_hse06_eV": [5.67, 6.69], "electron_affinity_hse06_eV": [1.92, 2.94], "filled_surface_states_above_valence_top_eV": 0.15, "mean_tensile_surface_stress_averaged_over_directions_N_per_m": 0.3, "outer_atoms_move_out_from_slab_middle_A": [{"Br": {"least": 0.01, "greatest": 0.6}, "Rb": {"least": -0.58, "greatest": -0.22}}, {"Br": -0.07}]}, "ground_state": {"method": "r²SCAN+rVV10", "program": "our DFT code", "energy_above_hull_meV_per_atom": 10, "magnetic_order_without_4f_moments": "none"}, "notes_on_the_results": {"notes": ["Relaxing forms new Cu–Br bonds of 2.35 Å in place of severed ones.", "It moves Cu atoms by up to 2.2 Å, so the values are of a face that has rearranged, and may no longer end as it was cut.", "Another cut of this face, which the learned potential puts about as low or lower, wasn't calculated to the end or failed a check.", "The remaining notes are on the crystal's structure and ground state.", "r²SCAN binds monovalent Cu in halides too weakly against divalent Cu and the metal, by 0.3 to 0.5 eV for each Cu atom in our tests against measurement. So it makes the real CuCl, CuBr and CuI unstable, and halides with less Cu too stable. Tm's empty 4f level may really lie below the conduction band, and narrow the gap."]}, "run_times": {"this_property": ["The learned potential PET-OMat, first guess at the structure, which DFT may not use (44 atoms): 10 s on 4 vCPUs (AMD EPYC).", "The learned potential PET-OMat, screening and relaxations of candidate slabs, 6 runs: from 11 s (at most 128 atoms) to 10 min (at most 200 atoms, 6 faces) on 16 vCPUs, summing to 24 min.", "Our DFT code, r²SCAN+rVV10 relaxation in a fixed cell, 6 runs (cell with vacuum): from 71 s (88 atoms, 4 k-points, 7 steps) to 7.5 min (176 atoms, 2 k-points, 8 steps) on 16 vCPUs, summing to 21 min.", "Our DFT code, r²SCAN+rVV10 single point, 25 runs: from 18 s (44 atoms, 16 k-points) to 16 min (132 atoms, 20 k-points, cell with vacuum) on 16 vCPUs, summing to 83 min.", "Our DFT code, r²SCAN+rVV10 single point with band energies, 5 runs: from 8 s (44 atoms, 3×3×3 k-mesh, bands at 1 k-point) to 9.5 min (176 atoms, 2 k-points, bands at 10 k-points, cell with vacuum) on 16 vCPUs, summing to 15 min.", "Our DFT code, HSE06 single point with band energies (44 atoms, 4 k-points, bands at 1 k-point): 3.9 min on 32 vCPUs (Intel Xeon).", "Our DFT code, HSE06 single point (44 atoms, 4 k-points, cell with vacuum): 38 min on 16 vCPUs (AMD EPYC).", "Together these used 50 vCPU-hours.", "These runs were for 7 cuts of its faces together."]}}